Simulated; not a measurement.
{"formula": "Ca2AgAu7", "space_group": "P-4m2", "property": "Mössbauer parameters", "of": {"nucleus": "197Au"}, "method": {"name": "r²SCAN", "program": "dft", "known_error": "Those of linear gold(I) were 11 to 38% too small, and those of square-planar gold(III) up to 1.9 mm/s off, most of all where the measured one is near zero."}, "notes": ["Spin–orbit coupling is left out, which can move the gradients at and beside Au. In our tests it moved some heavy elements' by next to nothing, and Bi's in Bi₂Se₃ by over half.", "The line was fitted to shifts from −1.47 to +2.45 mm/s, so one outside that range may be further off."], "structure": {"cell": {"a": 3.983, "c": 13.367}, "sites": [["Ca", "2g", 0, 0.5, 0.2515], ["Ag", "1a", 0, 0, 0], ["Au", "1b", 0.5, 0.5, 0], ["Au", "1c", 0.5, 0.5, 0.5], ["Au", "1d", 0, 0, 0.5], ["Au", "2g", 0, 0.5, 0.6509], ["Au", "2g", 0, 0.5, 0.8504]], "relaxed_in": "r²SCAN", "starting_structure": "a calculated one from the Alexandria database"}, "values": {"sites": {"Au1": {"isomer_shift_mm_per_s": null, "quadrupole_splitting_mm_per_s": 0.72, "Vzz_1e21_V_per_m2": 6.79, "asymmetry": 0, "Vzz_axis": "along c"}, "Au2": {"isomer_shift_mm_per_s": null, "quadrupole_splitting_mm_per_s": 1.29, "Vzz_1e21_V_per_m2": 12.2, "asymmetry": 0, "Vzz_axis": "along c"}, "Au3": {"isomer_shift_mm_per_s": null, "quadrupole_splitting_mm_per_s": 1.37, "Vzz_1e21_V_per_m2": 13.0, "asymmetry": 0, "Vzz_axis": "along c"}, "Au4": {"isomer_shift_mm_per_s": null, "quadrupole_splitting_mm_per_s": -3.47, "Vzz_1e21_V_per_m2": -32.7, "asymmetry": 0.05, "Vzz_axis": "along c (towards a neighbouring Au)"}, "Au5": {"isomer_shift_mm_per_s": null, "quadrupole_splitting_mm_per_s": -3.7, "Vzz_1e21_V_per_m2": -34.3, "asymmetry": 0.3, "Vzz_axis": "along c (towards a neighbouring Au)"}}}, "ground_state": {"method": "r²SCAN", "program": "dft", "energy_above_hull_meV_per_atom": 61, "magnetic_order": "none"}, "notes_on_the_results": {"notes": ["The parameters are for atoms at rest. Velocities are for the γ ray of 77.3 keV. The splitting has the sign of eQVzz, for the ground level's tabulated quadrupole moment Q of +547 mb (Stone, IAEA, INDC(NDS)-0833, 2021). A site's number counts its element's sites in the structure's order.", "At Au1 the isomer shift comes out as +1.69 mm/s.", "At Au2 the isomer shift comes out as +0.89 mm/s.", "At Au3 the isomer shift comes out as +1.00 mm/s.", "At Au4 the isomer shift comes out as +3.97 mm/s.", "At Au5 the isomer shift comes out as +4.17 mm/s.", "By Löwdin's projections in the DFT code, Au3's d orbitals hold 9.76 electrons, and dxy + dx²−y² − (dxz + dyz)/2 − dz² is −0.02, with z along the axis of Vzz; Au4's d orbitals hold 9.73 electrons, and dxy + dx²−y² − (dxz + dyz)/2 − dz² is +0.04, with z along the axis of Vzz; Au5's d orbitals hold 9.75 electrons, and dxy + dx²−y² − (dxz + dyz)/2 − dz² is +0.04, with z along the axis of Vzz. These counts move charge from anions to cations, so they compare only between sites with like neighbours, and to about 0.03 electron. A positive imbalance makes Vzz more positive, but uneven p orbitals, which aren't counted, often outweigh it.", "The isomer shift is against a source in Pt, from the density at the nucleus by a straight line that is fitted to the measured shifts of 12 sites. It misses those by nearly a fifth of their range, so the shift isn't given as a value."]}, "run_times": {"this_property": ["r²SCAN single point with electric field gradients (10 atoms, 1,800 k-points): 80 s on 4 vCPUs (Intel Xeon).", "r²SCAN single point with electric field gradients on a coarser k-mesh as a check (10 atoms, 864 k-points): 32 s on 4 vCPUs (AMD EPYC).", "r²SCAN single point (10 atoms, 486 k-points): 68 s on 4 vCPUs (Intel Xeon).", "Together these used 12 vCPU-minutes."]}}